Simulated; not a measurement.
{"formula": "GdFeO3", "space_group": "Pnma", "property": "the optical frequencies, with the atoms that move in each", "method": {"name": "lattice dynamics at Γ, starting from the crystal as relaxed in r²SCAN+rVV10", "program": "our DFT code", "run_in": "r²SCAN+rVV10", "as_run": ["Our DFT code calculated the vibrations at Γ from displacements in r²SCAN+rVV10, for the relaxed crystal, in its magnetic order and averaged over that order's domains."], "in_general": "The harmonic frequencies at the zone centre of the primitive cell are calculated in the ground state's own method and magnetic order, for a metal or an insulator. They leave out the longitudinal shift, anharmonicity and the rest of the zone, so they can't show that a crystal is stable. Against 15 or more crystals' measurements, r²SCAN's and HSE06's highest frequency was typically 2 or 3% off, more if soft. Our DFT code gives the force constants, or VASP the forces on displaced atoms, from which our own scripts take them. The scripts impose the crystal's symmetry and the acoustic sum rule, and find the modes."}, "notes": ["Our DFT code calculated the vibrations at Γ from displacements in r²SCAN+rVV10, for the relaxed crystal, in its magnetic order and averaged over that order's domains."], "values": {"lowest_optical_vibration_at_Γ_in_cm⁻¹": 83, "highest_vibration_at_Γ_without_the_longitudinal_shift_in_cm⁻¹": 634}, "structure": {"cell": {"a": 5.602, "b": 7.632, "c": 5.316}, "sites": [["Gd", "4c", 0.0652, 0.25, 0.4831], ["Fe", "4a", 0, 0, 0], ["O", "4c", 0.4672, 0.25, 0.6022], ["O", "8d", 0.1984, 0.5529, 0.6962]], "relaxed_in": "r²SCAN+rVV10", "starting_structure": "a measured one from the Crystallography Open Database"}, "notes_on_the_results": {"notes": ["Optical vibrations at Γ in cm⁻¹, each with the element that has the largest share of its kinetic energy: 83 (84% Gd), 98 (79% Gd), 107 (78% Gd), 109 (98% Gd), 110 (97% Gd), 131 (97% Gd), 139 (92% Gd), 151 (89% Gd), 156 (77% Fe), 159 (99% Gd), 161 (64% Fe), 166 (51% O), 175 (36% Gd), 187 (61% Fe), 192 (94% Fe), 234 (59% O), 236 (59% Fe), 236 (65% O), 247 (95% O), 252 (91% O), 254 (67% Fe), 277 (64% Fe), 287 (64% O), 289 (99% O), 295 (87% Fe), 297 (66% Fe), 299 (78% Fe), 319 (75% O), 321 (97% O), 329 (100% O), 330 (55% O), 334 (87% O), 342 (84% O), 342 (65% Fe), 350 (97% O), 351 (98% O), 380 (84% O), 398 (98% O), 402 (100% O), 411 (99% O), 412 (100% O), 413 (87% O), 458 (100% O), 473 (99% O), 477 (100% O), 485 (98% O), 490 (95% O), 491 (98% O), 515 (95% O), 516 (98% O), 527 (86% O), 529 (100% O), 533 (97% O), 542 (98% O), 589 (98% O), 603 (100% O), 634 (100% O). In a polar crystal these are the transverse frequencies.", "Each element's frequency in cm⁻¹, if one of its atoms moved in every primitive cell, all in step, with the other atoms held, as a root mean square over sites and directions: Gd 145, Fe 259 and O 417. The root mean square of all the frequencies at Γ, with the three acoustic ones as zero, is 349 cm⁻¹."]}, "run_times": {"this_calculation": ["Our DFT code, r²SCAN+rVV10 finite-difference Γ-point phonons with their ground state (20 atoms, 72 k-points, spin-polarised): 37 min on 16 vCPUs (AMD EPYC)."]}}